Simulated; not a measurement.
{"formula": "Y3FeAg", "space_group": "P2_1/m", "property": "plasma frequency and Fermi velocity", "method": {"name": "r²SCAN", "program": "The DFT code and BoltzTraP2 26.3.1", "known_error": "In our tests on 28 metals, its plasma frequencies missed the measured ones by 13% in the median and were mostly too high, most of all in the magnets Fe and FeSn, at 1.7 and 2.6 times the measured."}, "notes": ["BoltzTraP2 interpolated the bands from 865 irreducible k-points. The sums over the Fermi surface are at 300 K, without spin–orbit coupling. The plasma frequency is Drude's, unscreened. All electrons are taken to have one mean free path λ, which isn't calculated. Correlations that make electrons heavier are left out.", "These are the figures of the magnetic order that is given, and can change much with that order.", "The remaining notes are on the crystal's structure and ground state.", "r²SCAN puts the magnetic metals Cr, Fe and Co too low in energy beside many of their compounds, so one that has been made can seem unstable, most of all where that element is among its competing phases.", "r²SCAN can give a metal moments that are too large, or that the real one lacks, and can choose the wrong order."], "caution": "The crystal's structure or ground state is in some doubt; see the notes after the results.", "values": {"plasma_frequency_eV": 1.4, "rms_fermi_velocity_1e5_m_per_s": 1.77, "resistivity_times_mean_free_path_1e-16_ohm_m2": 49.2, "lowest_plasma_frequency_eV": 0.96, "highest_plasma_frequency_eV": 1.93, "resistivity_times_mean_free_path_along_best_axis_1e-16_ohm_m2": 29.8, "resistivity_times_mean_free_path_along_worst_axis_1e-16_ohm_m2": 89.6}, "structure": {"cell": {"a": 8.472, "b": 3.701, "c": 8.568, "beta": 109.3}, "sites": [["Y", "2e", 0.0603, 0.25, 0.1881], ["Y", "2e", 0.5905, 0.25, 0.8393], ["Y", "2e", 0.7722, 0.25, 0.4329], ["Fe", "2e", 0.4159, 0.25, 0.4319], ["Ag", "2e", 0.2277, 0.25, 0.8596]], "relaxed_in": "r²SCAN", "starting_structure": "a calculated one from the Alexandria database"}, "ground_state": {"method": "r²SCAN", "program": "dft", "energy_above_hull_meV_per_atom": 61, "magnetic_order": "antiferromagnetic"}, "notes_on_the_results": {"notes": ["The plasma frequency is 1.93 eV along b, 1.14 at 9° from the normal to the bc plane and 0.96 at 9° from c, with a root mean square of 1.40. On their own k-mesh, these sums have 0.61 states per eV and atom at the Fermi level.", "The resistivity times λ is 29.8 × 10⁻¹⁶ Ω m² along b, 61.3 at 9° from a and 89.6 at 9° from the normal to the ab plane, with a harmonic mean of 49.2.", "The remaining notes are on the crystal's structure and ground state.", "Against the structure on which the magnetic orders were first compared, the lowest one's relaxation strains the crystal by up to 1.7% and shifts atoms by up to 0.09 Å."]}, "run_times": {"this_property": ["r²SCAN single point with band energies, 8 runs (20 atoms, 192 k-points, spin-polarised): from 78 s (bands at 120 k-points) to 3.2 min (bands at 320 k-points) on 16 vCPUs (AMD EPYC), summing to 21 min.", "BoltzTraP2, band interpolation and Boltzmann transport, 4 runs (20 atoms): from 5 s (26 bands, 52 irreducible k-points) to 10 s (28 bands, 865 irreducible k-points) on 4 vCPUs (AMD EPYC), summing to 25 s.", "Together these used 5.6 vCPU-hours."]}}